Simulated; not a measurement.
{"material": "monolayer phosphorene on Mo(110)", "family": "contacts to monolayer semiconductors", "design": {"channel": "phosphorene", "contact": "Mo", "face": null}, "system": "monolayer phosphorene on Mo(110)", "channel": "phosphorene", "contact": "Mo", "contact_structure": "bcc", "contact_face": "(110)", "method": "One unstrained sheet on a slab of the contact, relaxed in r²SCAN+rVV10 by our DFT code, with 0.1 eV of Gaussian smearing, from a structure that the learned potential PET-MAD had chosen and relaxed. The free sheet's HSE06 band edges, with spin–orbit shifts from r²SCAN in VASP, are placed by the electrostatic potential at the sheet's innermost atoms. The values are the cells' weighted mean.", "check_against_measurements": {"summary": "Against published spectra of 18 monolayers on clean conductors (such as those of Bruix et al.), hole barriers were 0.20 eV off (root mean square, and 0.64 at worst), and the change from one channel to another 0.13 eV off, while three monolayer transistors' electron barriers (Xing et al. and Liu et al.) were 0.16 to 0.63 eV under the calculated ones. The change from one contact to another is much less sure: in those spectra it was 0.23 eV off, no better than predicting no change (0.20), and in devices, mostly of thicker flakes that were calculated as one sheet, it was 0.34 eV off against 0.42, a gain that rests on one laboratory's series, with only 5 of 14 large calculated changes measured at half their size or more. One more measured contact gave no result, as its relaxation didn't settle. A later comparison, with one spectrum each of MoSSe, WSSe, PtTe₂, phosphorene, arsenene and PbI₂ (such as that of Sakano et al.), was worse: their hole barriers were 0.38 eV off (0.73 for phosphorene), and a change of channel 0.41 eV, against 0.73 for predicting none. Beyond those, only the dichalcogenides of Mo and W, PtSe₂, InSe and GaSe were compared. The other properties, the metallic compounds and most of the other contacts weren't.", "properties": {"electron barrier": {"bar": "missed, with an error of 0.23 eV in a change of contact in spectra, against 0.20 for predicting no change, though it met the bar in devices and, over all the spectra, for a change of channel", "least_change_taken_as_resolved": "0.45 eV"}, "hole barrier": {"bar": "missed, with an error of 0.23 eV in a change of contact in spectra, against 0.20 for predicting no change, though it met the bar in devices and, over all the spectra, for a change of channel", "least_change_taken_as_resolved": "0.45 eV"}}, "failed": {"a barrier's change between two contacts, against spectra": "an error in a change of 0.23 eV, against a bar of 0.40 and 0.20 for predicting no change, though it beat that against devices"}}, "limits": "This is an ideal, clean and static contact to an undoped sheet, unlike a metal that is evaporated straight onto one. The free sheet's edges are moved rigidly, which leaves out the contact's screening of the gap and the mixing of their states. Barriers read from transistors can be far lower. Only pure Fe, Co and Ni have spin, and no charge density wave is looked for. The sheet can shift one thin slab's work function by up to about 0.3 eV.", "notes": ["a spacing that is marked as unreliable counted the atoms within 0.9 Å of the sheet's lowest, and the one beside it is of its whole lowest plane"], "caution": "Some of these results are doubtful; see the notes after them.", "definitions": "The electron barrier is the sheet's conduction edge less the Fermi level, and the hole barrier the Fermi level less its valence edge. The spacing is between the two facing planes of atoms. The work of separation parts the two without letting either relax.", "free_sheet": {"structure": "black phosphorus", "lattice_A": [3.287, 4.587], "ionisation_energy_eV": 5.432, "electron_affinity_eV": 3.915}, "values": {"electron_barrier_eV": 0.628, "hole_barrier_eV": 0.889, "work_function_of_slab_underside_eV": 4.646, "vacuum_level_change_on_adding_sheet_eV": -0.235, "rigid_work_of_separation_J_per_m2": 4.729, "spacing_between_outer_planes_A": 1.984}, "cells": [{"contact_thickness": "4 planes", "contact_strains": [0.0143, 0.0009], "area_A2": 120.59, "weight": 0.5, "values": {"electron_barrier_eV": 0.627, "hole_barrier_eV": 0.89, "work_function_of_slab_underside_eV": 4.629, "vacuum_level_change_on_adding_sheet_eV": -0.221, "rigid_work_of_separation_J_per_m2": 4.742, "spacing_between_outer_planes_A": 1.986}, "largest_force_eV_per_A": 0.037, "structure_from_learned_potential": {"cell_A": [[6.573, 9.173, 0.0], [-6.573, 9.173, 0.0], [0.0, 0.0, 24.966]], "symbols": ["P", "P", "P", "P", "P", "P", "P", "P", "P", "P", "P", "P", "P", "P", "P", "P", "P", "P", "P", "P", "P", "P", "P", "P", "P", "P", "P", "P", "P", "P", "P", "P", "Mo", "Mo", "Mo", "Mo", "Mo", "Mo", "Mo", "Mo", "Mo", "Mo", "Mo", "Mo", "Mo", "Mo", "Mo", "Mo", "Mo", "Mo", "Mo", "Mo", "Mo", "Mo", "Mo", "Mo", "Mo", "Mo", "Mo", "Mo", "Mo", "Mo", "Mo", "Mo", "Mo", "Mo", "Mo", "Mo", "Mo", "Mo", "Mo", "Mo", "Mo", "Mo", "Mo", "Mo", "Mo", "Mo", "Mo", "Mo", "Mo", "Mo", "Mo", "Mo", "Mo", "Mo", "Mo", "Mo", "Mo", "Mo", "Mo", "Mo", "Mo", "Mo", "Mo", "Mo", "Mo", "Mo", "Mo", "Mo"], "positions_A": [[-4.319, 20.571, 17.966], [-2.619, 21.934, 17.58], [-2.963, 22.222, 15.361], [-4.206, 23.995, 15.694], [-4.254, 25.036, 17.846], [-2.62, 26.435, 17.598], [-2.463, 27.201, 15.425], [-4.473, 29.611, 15.29], [-0.942, 16.043, 17.723], [0.797, 17.335, 17.274], [1.023, 17.274, 15.049], [-0.923, 19.834, 15.515], [-0.917, 20.554, 17.691], [0.609, 22.15, 17.679], [0.3, 22.652, 15.499], [-0.84, 24.476, 15.368], [-1.011, 24.947, 17.579], [0.68, 26.335, 17.908], [0.64, 27.396, 15.948], [-1.008, 28.764, 15.902], [-1.085, 29.71, 17.918], [0.567, 31.164, 17.851], [0.498, 32.01, 15.721], [-1.12, 33.461, 15.664], [2.214, 20.644, 17.473], [3.908, 22.049, 17.619], [4.157, 22.498, 15.444], [2.371, 25.354, 15.001], [2.411, 25.126, 17.23], [3.953, 26.619, 17.829], [4.008, 27.649, 15.802], [2.199, 28.866, 15.914], [-0.321, 15.738, 13.49], [-3.453, 12.411, 13.486], [-0.713, 12.893, 13.635], [1.936, 13.416, 13.48], [-3.999, 9.594, 13.734], [-1.2, 10.33, 13.448], [1.546, 10.8, 13.508], [4.171, 11.332, 13.589], [-4.146, 6.842, 13.569], [-1.588, 7.567, 13.588], [0.961, 8.302, 13.598], [3.751, 8.547, 13.54], [-1.851, 4.834, 13.508], [0.932, 5.568, 13.571], [3.716, 5.795, 13.527], [0.365, 2.719, 13.733], [-0.226, 0.079, 13.461], [5.027, 7.554, 11.346], [1.933, 4.317, 11.346], [-1.933, 14.029, 11.346], [0.773, 14.569, 11.346], [-5.027, 10.792, 11.346], [-2.32, 11.331, 11.346], [0.387, 11.871, 11.346], [3.093, 12.411, 11.346], [-5.413, 8.094, 11.346], [-2.707, 8.634, 11.346], [0.0, 9.173, 11.346], [2.707, 9.713, 11.346], [-3.093, 5.936, 11.346], [-0.387, 6.475, 11.346], [2.32, 7.015, 11.346], [-0.773, 3.777, 11.346], [5.413, 10.252, 11.346], [3.867, 8.634, 9.115], [0.773, 5.396, 9.115], [3.48, 5.936, 9.115], [-0.387, 15.648, 9.115], [0.387, 2.698, 9.115], [-3.48, 12.411, 9.115], [-0.773, 12.95, 9.115], [1.933, 13.49, 9.115], [6.573, 9.173, 9.115], [-3.867, 9.713, 9.115], [-1.16, 10.252, 9.115], [1.547, 10.792, 9.115], [-4.253, 7.015, 9.115], [-1.547, 7.554, 9.115], [1.16, 8.094, 9.115], [-1.933, 4.856, 9.115], [4.253, 11.331, 9.115], [2.707, 9.713, 7.0], [-0.387, 6.475, 7.0], [2.32, 7.015, 7.0], [5.027, 7.554, 7.0], [-0.773, 3.777, 7.0], [1.933, 4.317, 7.0], [-1.933, 14.029, 7.0], [0.773, 14.569, 7.0], [5.413, 10.252, 7.0], [-5.027, 10.792, 7.0], [-2.32, 11.331, 7.0], [0.387, 11.871, 7.0], [-5.413, 8.094, 7.0], [-2.707, 8.634, 7.0], [0.0, 9.173, 7.0], [-3.093, 5.936, 7.0], [3.093, 12.411, 7.0]]}, "structure_after_dft": {"cell_A": [[6.573, 9.173, 0.0], [-6.573, 9.173, 0.0], [0.0, 0.0, 24.966]], "symbols": ["P", "P", "P", "P", "P", "P", "P", "P", "P", "P", "P", "P", "P", "P", "P", "P", "P", "P", "P", "P", "P", "P", "P", "P", "P", "P", "P", "P", "P", "P", "P", "P", "Mo", "Mo", "Mo", "Mo", "Mo", "Mo", "Mo", "Mo", "Mo", "Mo", "Mo", "Mo", "Mo", "Mo", "Mo", "Mo", "Mo", "Mo", "Mo", "Mo", "Mo", "Mo", "Mo", "Mo", "Mo", "Mo", "Mo", "Mo", "Mo", "Mo", "Mo", "Mo", "Mo", "Mo", "Mo", "Mo", "Mo", "Mo", "Mo", "Mo", "Mo", "Mo", "Mo", "Mo", "Mo", "Mo", "Mo", "Mo", "Mo", "Mo", "Mo", "Mo", "Mo", "Mo", "Mo", "Mo", "Mo", "Mo", "Mo", "Mo", "Mo", "Mo", "Mo", "Mo", "Mo", "Mo", "Mo", "Mo"], "positions_A": [[-4.371, 20.564, 17.992], [-2.63, 21.898, 17.592], [-2.994, 22.198, 15.371], [-4.222, 23.96, 15.707], [-4.299, 25.024, 17.841], [-2.664, 26.458, 17.632], [-2.47, 27.228, 15.421], [-4.494, 29.596, 15.281], [-0.984, 16.069, 17.706], [0.772, 17.346, 17.275], [0.998, 17.272, 15.033], [-0.978, 19.83, 15.492], [-0.921, 20.507, 17.676], [0.578, 22.127, 17.688], [0.158, 22.673, 15.494], [-0.852, 24.537, 15.386], [-1.078, 24.97, 17.637], [0.639, 26.35, 17.893], [0.58, 27.426, 15.94], [-1.035, 28.812, 15.887], [-1.093, 29.736, 17.93], [0.551, 31.216, 17.916], [0.496, 31.986, 15.768], [-1.102, 33.438, 15.677], [2.196, 20.653, 17.484], [3.893, 22.07, 17.643], [4.161, 22.479, 15.465], [2.343, 25.294, 15.004], [2.356, 25.099, 17.26], [3.881, 26.626, 17.807], [3.937, 27.671, 15.81], [2.133, 28.876, 15.956], [-0.323, 15.786, 13.507], [-3.452, 12.391, 13.476], [-0.678, 12.848, 13.696], [1.94, 13.427, 13.44], [-4.016, 9.567, 13.725], [-1.19, 10.276, 13.444], [1.582, 10.788, 13.49], [4.195, 11.33, 13.57], [-4.13, 6.823, 13.585], [-1.612, 7.561, 13.594], [0.939, 8.268, 13.603], [3.687, 8.497, 13.548], [-1.85, 4.841, 13.508], [0.934, 5.533, 13.5], [3.767, 5.737, 13.571], [0.445, 2.79, 13.694], [-0.31, 0.163, 13.525], [5.027, 7.554, 11.337], [1.933, 4.317, 11.337], [-1.933, 14.029, 11.337], [0.773, 14.569, 11.337], [-5.027, 10.792, 11.337], [-2.32, 11.331, 11.337], [0.387, 11.871, 11.337], [3.093, 12.411, 11.337], [-5.413, 8.094, 11.337], [-2.707, 8.634, 11.337], [0.0, 9.173, 11.337], [2.707, 9.713, 11.337], [-3.093, 5.936, 11.337], [-0.387, 6.475, 11.337], [2.32, 7.015, 11.337], [-0.773, 3.777, 11.337], [5.413, 10.252, 11.337], [3.867, 8.634, 9.117], [0.773, 5.396, 9.117], [3.48, 5.936, 9.117], [-0.387, 15.648, 9.117], [0.387, 2.698, 9.117], [-3.48, 12.411, 9.117], [-0.773, 12.95, 9.117], [1.933, 13.49, 9.117], [6.573, 9.173, 9.117], [-3.867, 9.713, 9.117], [-1.16, 10.252, 9.117], [1.547, 10.792, 9.117], [-4.253, 7.015, 9.117], [-1.547, 7.554, 9.117], [1.16, 8.094, 9.117], [-1.933, 4.856, 9.117], [4.253, 11.331, 9.117], [2.707, 9.713, 7.015], [-0.387, 6.475, 7.015], [2.32, 7.015, 7.015], [5.027, 7.554, 7.015], [-0.773, 3.777, 7.015], [1.933, 4.317, 7.015], [-1.933, 14.029, 7.015], [0.773, 14.569, 7.015], [5.413, 10.252, 7.015], [-5.027, 10.792, 7.015], [-2.32, 11.331, 7.015], [0.387, 11.871, 7.015], [-5.413, 8.094, 7.015], [-2.707, 8.634, 7.015], [0.0, 9.173, 7.015], [-3.093, 5.936, 7.015], [3.093, 12.411, 7.015]]}}, {"contact_thickness": "5 planes", "contact_strains": [0.0143, 0.0009], "area_A2": 120.59, "weight": 0.5, "values": {"electron_barrier_eV": 0.629, "hole_barrier_eV": 0.889, "work_function_of_slab_underside_eV": 4.663, "vacuum_level_change_on_adding_sheet_eV": -0.25, "rigid_work_of_separation_J_per_m2": 4.717, "spacing_between_outer_planes_A": 1.982}, "largest_force_eV_per_A": 0.039, "structure_from_learned_potential": {"cell_A": [[6.573, 9.173, 0.0], [-6.573, 9.173, 0.0], [0.0, 0.0, 27.196]], "symbols": ["P", "P", "P", "P", "P", "P", "P", "P", "P", "P", "P", "P", "P", "P", "P", "P", "P", "P", "P", "P", "P", "P", "P", "P", "P", "P", "P", "P", "P", "P", "P", "P", "Mo", "Mo", "Mo", "Mo", "Mo", "Mo", "Mo", "Mo", "Mo", "Mo", "Mo", "Mo", "Mo", "Mo", "Mo", "Mo", "Mo", "Mo", "Mo", "Mo", "Mo", "Mo", "Mo", "Mo", "Mo", "Mo", "Mo", "Mo", "Mo", "Mo", "Mo", "Mo", "Mo", "Mo", "Mo", "Mo", "Mo", "Mo", "Mo", "Mo", "Mo", "Mo", "Mo", "Mo", "Mo", "Mo", "Mo", "Mo", "Mo", "Mo", "Mo", "Mo", "Mo", "Mo", "Mo", "Mo", "Mo", "Mo", "Mo", "Mo", "Mo", "Mo", "Mo", "Mo", "Mo", "Mo", "Mo", "Mo", "Mo", "Mo", "Mo", "Mo", "Mo", "Mo", "Mo", "Mo", "Mo", "Mo", "Mo", "Mo", "Mo", "Mo", "Mo", "Mo", "Mo"], "positions_A": [[-4.36, 11.47, 19.701], [-2.665, 12.873, 19.848], [-2.416, 13.328, 17.674], [-4.203, 16.176, 17.23], [-4.165, 15.945, 19.458], [-2.623, 17.437, 20.061], [-2.566, 18.468, 18.036], [-4.372, 19.687, 18.143], [-1.014, 6.6, 19.806], [0.68, 7.984, 20.136], [0.641, 9.045, 18.177], [-1.004, 10.417, 18.13], [-1.084, 11.36, 20.148], [0.571, 12.811, 20.082], [0.504, 13.659, 17.953], [-1.114, 15.109, 17.895], [-0.94, 16.038, 19.955], [0.795, 17.335, 19.506], [1.022, 17.275, 17.281], [-0.929, 19.83, 17.737], [-0.915, 20.548, 19.915], [0.607, 22.148, 19.906], [0.296, 22.65, 17.727], [-0.843, 24.477, 17.596], [2.256, 11.389, 20.196], [3.955, 12.753, 19.808], [3.609, 13.044, 17.59], [2.37, 14.82, 17.925], [2.321, 15.867, 20.075], [3.954, 17.266, 19.826], [4.112, 18.03, 17.652], [2.098, 20.438, 17.518], [-0.323, 15.736, 15.721], [-3.452, 12.411, 15.718], [-0.714, 12.893, 15.864], [1.934, 13.417, 15.709], [-3.995, 9.596, 15.961], [-1.197, 10.33, 15.677], [1.546, 10.799, 15.737], [4.173, 11.333, 15.816], [-4.149, 6.843, 15.8], [-1.587, 7.568, 15.817], [0.964, 8.301, 15.827], [3.753, 8.546, 15.77], [-1.852, 4.833, 15.738], [0.93, 5.566, 15.799], [3.712, 5.796, 15.751], [0.367, 2.721, 15.958], [-0.223, 0.078, 15.691], [5.027, 7.554, 13.57], [1.933, 4.317, 13.57], [-1.933, 14.029, 13.57], [0.773, 14.569, 13.57], [-5.027, 10.792, 13.57], [-2.32, 11.331, 13.57], [0.387, 11.871, 13.57], [3.093, 12.411, 13.57], [-5.413, 8.094, 13.57], [-2.707, 8.634, 13.57], [0.0, 9.173, 13.57], [2.707, 9.713, 13.57], [-3.093, 5.936, 13.57], [-0.387, 6.475, 13.57], [2.32, 7.015, 13.57], [-0.773, 3.777, 13.57], [5.413, 10.252, 13.57], [3.867, 8.634, 11.353], [0.773, 5.396, 11.353], [3.48, 5.936, 11.353], [-0.387, 15.648, 11.353], [0.387, 2.698, 11.353], [-3.48, 12.411, 11.353], [-0.773, 12.95, 11.353], [1.933, 13.49, 11.353], [6.573, 9.173, 11.353], [-3.867, 9.713, 11.353], [-1.16, 10.252, 11.353], [1.547, 10.792, 11.353], [-4.253, 7.015, 11.353], [-1.547, 7.554, 11.353], [1.16, 8.094, 11.353], [-1.933, 4.856, 11.353], [4.253, 11.331, 11.353], [2.707, 9.713, 9.112], [-0.387, 6.475, 9.112], [2.32, 7.015, 9.112], [5.027, 7.554, 9.112], [-0.773, 3.777, 9.112], [1.933, 4.317, 9.112], [-1.933, 14.029, 9.112], [0.773, 14.569, 9.112], [5.413, 10.252, 9.112], [-5.027, 10.792, 9.112], [-2.32, 11.331, 9.112], [0.387, 11.871, 9.112], [-5.413, 8.094, 9.112], [-2.707, 8.634, 9.112], [0.0, 9.173, 9.112], [-3.093, 5.936, 9.112], [3.093, 12.411, 9.112], [1.547, 10.792, 7.0], [-1.547, 7.554, 7.0], [1.16, 8.094, 7.0], [3.867, 8.634, 7.0], [-1.933, 4.856, 7.0], [0.773, 5.396, 7.0], [3.48, 5.936, 7.0], [-0.387, 15.648, 7.0], [4.253, 11.331, 7.0], [0.387, 2.698, 7.0], [-3.48, 12.411, 7.0], [-0.773, 12.95, 7.0], [6.573, 9.173, 7.0], [-3.867, 9.713, 7.0], [-1.16, 10.252, 7.0], [-4.253, 7.015, 7.0], [1.933, 13.49, 7.0]]}, "structure_after_dft": {"cell_A": [[6.573, 9.173, 0.0], [-6.573, 9.173, 0.0], [0.0, 0.0, 27.196]], "symbols": ["P", "P", "P", "P", "P", "P", "P", "P", "P", "P", "P", "P", "P", "P", "P", "P", "P", "P", "P", "P", "P", "P", "P", "P", "P", "P", "P", "P", "P", "P", "P", "P", "Mo", "Mo", "Mo", "Mo", "Mo", "Mo", "Mo", "Mo", "Mo", "Mo", "Mo", "Mo", "Mo", "Mo", "Mo", "Mo", "Mo", "Mo", "Mo", "Mo", "Mo", "Mo", "Mo", "Mo", "Mo", "Mo", "Mo", "Mo", "Mo", "Mo", "Mo", "Mo", "Mo", "Mo", "Mo", "Mo", "Mo", "Mo", "Mo", "Mo", "Mo", "Mo", "Mo", "Mo", "Mo", "Mo", "Mo", "Mo", "Mo", "Mo", "Mo", "Mo", "Mo", "Mo", "Mo", "Mo", "Mo", "Mo", "Mo", "Mo", "Mo", "Mo", "Mo", "Mo", "Mo", "Mo", "Mo", "Mo", "Mo", "Mo", "Mo", "Mo", "Mo", "Mo", "Mo", "Mo", "Mo", "Mo", "Mo", "Mo", "Mo", "Mo", "Mo", "Mo", "Mo"], "positions_A": [[-4.357, 11.48, 19.714], [-2.662, 12.902, 19.872], [-2.411, 13.323, 17.695], [-4.213, 16.131, 17.214], [-4.192, 15.944, 19.468], [-2.66, 17.457, 20.025], [-2.598, 18.484, 18.015], [-4.391, 19.72, 18.16], [-1.044, 6.646, 19.834], [0.667, 8.027, 20.096], [0.611, 9.107, 18.145], [-0.987, 10.519, 18.074], [-1.068, 11.398, 20.136], [0.584, 12.872, 20.146], [0.522, 13.644, 18.006], [-1.08, 15.088, 17.904], [-0.951, 16.071, 19.938], [0.786, 17.366, 19.489], [1.012, 17.278, 17.248], [-0.958, 19.835, 17.738], [-0.91, 20.526, 19.918], [0.6, 22.134, 19.904], [0.172, 22.662, 17.713], [-0.836, 24.535, 17.587], [2.232, 11.39, 20.208], [3.961, 12.746, 19.828], [3.596, 13.042, 17.604], [2.365, 14.807, 17.937], [2.307, 15.882, 20.048], [3.948, 17.312, 19.839], [4.146, 18.09, 17.627], [2.095, 20.428, 17.508], [-0.314, 15.78, 15.724], [-3.46, 12.406, 15.698], [-0.673, 12.838, 15.948], [1.942, 13.432, 15.668], [-4.013, 9.567, 15.955], [-1.196, 10.287, 15.646], [1.584, 10.786, 15.71], [4.187, 11.333, 15.821], [-4.121, 6.819, 15.805], [-1.618, 7.567, 15.804], [0.945, 8.268, 15.813], [3.699, 8.5, 15.759], [-1.848, 4.833, 15.726], [0.927, 5.545, 15.735], [3.774, 5.732, 15.783], [0.45, 2.76, 15.913], [-0.311, 0.158, 15.741], [5.027, 7.554, 13.56], [1.933, 4.317, 13.56], [-1.933, 14.029, 13.56], [0.773, 14.569, 13.56], [-5.027, 10.792, 13.56], [-2.32, 11.331, 13.56], [0.387, 11.871, 13.56], [3.093, 12.411, 13.56], [-5.413, 8.094, 13.56], [-2.707, 8.634, 13.56], [0.0, 9.173, 13.56], [2.707, 9.713, 13.56], [-3.093, 5.936, 13.56], [-0.387, 6.475, 13.56], [2.32, 7.015, 13.56], [-0.773, 3.777, 13.56], [5.413, 10.252, 13.56], [3.867, 8.634, 11.352], [0.773, 5.396, 11.352], [3.48, 5.936, 11.352], [-0.387, 15.648, 11.352], [0.387, 2.698, 11.352], [-3.48, 12.411, 11.352], [-0.773, 12.95, 11.352], [1.933, 13.49, 11.352], [6.573, 9.173, 11.352], [-3.867, 9.713, 11.352], [-1.16, 10.252, 11.352], [1.547, 10.792, 11.352], [-4.253, 7.015, 11.352], [-1.547, 7.554, 11.352], [1.16, 8.094, 11.352], [-1.933, 4.856, 11.352], [4.253, 11.331, 11.352], [2.707, 9.713, 9.129], [-0.387, 6.475, 9.129], [2.32, 7.015, 9.129], [5.027, 7.554, 9.129], [-0.773, 3.777, 9.129], [1.933, 4.317, 9.129], [-1.933, 14.029, 9.129], [0.773, 14.569, 9.129], [5.413, 10.252, 9.129], [-5.027, 10.792, 9.129], [-2.32, 11.331, 9.129], [0.387, 11.871, 9.129], [-5.413, 8.094, 9.129], [-2.707, 8.634, 9.129], [0.0, 9.173, 9.129], [-3.093, 5.936, 9.129], [3.093, 12.411, 9.129], [1.547, 10.792, 7.026], [-1.547, 7.554, 7.026], [1.16, 8.094, 7.026], [3.867, 8.634, 7.026], [-1.933, 4.856, 7.026], [0.773, 5.396, 7.026], [3.48, 5.936, 7.026], [-0.387, 15.648, 7.026], [4.253, 11.331, 7.026], [0.387, 2.698, 7.026], [-3.48, 12.411, 7.026], [-0.773, 12.95, 7.026], [6.573, 9.173, 7.026], [-3.867, 9.713, 7.026], [-1.16, 10.252, 7.026], [-4.253, 7.015, 7.026], [1.933, 13.49, 7.026]]}}], "notes_on_the_results": {"notes": ["in the first cell, the atoms of the sheet's lowest plane differ in height by 1.0 Å, so the barriers are means over unlike places", "in the second cell, the atoms of the sheet's lowest plane differ in height by 0.9 Å, so the barriers are means over unlike places", "a bond in the sheet has changed by over 10%, so the barriers only say where the free sheet's edges would lie"]}, "run_times": ["starting structure from the learned potential PET-MAD, 2 runs (100 to 117 atoms): 75 to 137 s each on 16 vCPUs (AMD EPYC, Intel Xeon).", "r²SCAN+rVV10 relaxation in our DFT code, 2 runs (100 to 117 atoms): 498 to 687 s each on 60 vCPUs (AMD EPYC, Intel Xeon).", "r²SCAN+rVV10 single point in our DFT code, 2 runs (100 to 117 atoms): 130 to 192 s each on 60 vCPUs (AMD EPYC).", "r²SCAN+rVV10 single points on the whole and its two parts in our DFT code, 2 runs (100 to 117 atoms): 133 to 165 s each on 60 vCPUs (AMD EPYC)."]}